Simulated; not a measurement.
{"formula": "LaGaBi2", "space_group": "P4/mmm", "property": "band gap", "method": {"name": "HSE06, without phonons or spin–orbit coupling", "program": "dft", "known_error": "In our tests HSE06 closed several narrow gaps, of up to 0.3 eV, and an optical one of 0.75 eV. A zero can also be false where the real crystal has a lower symmetry."}, "caution": "The crystal's structure or ground state is in some doubt; see the notes after the results.", "structure": {"cell": {"a": 4.854, "c": 4.767}, "sites": [["La", "1a", 0, 0, 0], ["Ga", "1c", 0.5, 0.5, 0], ["Bi", "2e", 0, 0.5, 0.5]], "relaxed_in": "r²SCAN+rVV10", "starting_structure": "a calculated one from the Alexandria database"}, "values": {"band_gap_eV": 0.0, "band_gap_with_spin_orbit_eV": null}, "ground_state": {"method": "r²SCAN+rVV10", "program": "dft", "energy_above_hull_meV_per_atom": 125, "band_gap_eV": 0.0, "band_gap_with_spin_orbit_eV": 0.0, "magnetic_order": "none"}, "notes_on_the_results": {"notes": ["HSE06 with spin–orbit coupling wasn't run, since so plain a metal would have no gap with it either.", "The remaining notes are on the crystal's structure and ground state.", "The crystal lies 125 meV per atom above another structure of this formula, a measured one (COD 4313218) in space group P6/mmm."]}, "run_times": {"this_property": ["HSE06 single point with band energies (4 atoms, 128 k-points, bands at 3 k-points): 12 s on 16 vCPUs (AMD EPYC)."]}}